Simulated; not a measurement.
{"subject": "A step of wet etching: the Ga–As bond of GaCl₂(H₂O)–AsH₂, attacked in water by H₂O₂, as an oxidant, with 3 further water molecules", "context": "The cluster is a free molecule that stands for one site of GaAs, with no lattice to hold it. A metal starts with at most four neighbours here, fewer than it has in many solids, and so may react far more easily than its film. Its levels include its uptake of water, which is taken to be fast, so they aren't like for like with a nonmetal's. It can take up only the case's own few waters, which it shares with any second metal, so it may still have too few. The etchant is met in peroxide baths. Clusters and etchants are crossed systematically, so this needn't be a workable etch, and one step's rate isn't a film's etch rate.", "cluster_smiles": "[OH2]->[Ga:1]([Cl])([Cl])[AsH2:2]", "etchant_smiles": "[OH:3][OH:4]", "numbered_atoms": "1 is the centre, 2 leaves it, and 3 or an atom like it attacks, and parts from 4. Protons on N, O, S and halogens are free to move, so the names are of the starting forms.", "total_charge": 0, "method": {"search": "A learned potential (OrbMol-v2), with a correction for the solvent that we fitted to DFT, searched at random for the complexes, intermediates and saddles, with protons passing directly or by way of the other molecules. It kept only paths on which the named etchant breaks the named bond, though a water may bind the centre too, and which leave the cluster's other bonds whole. So an attack by another of the molecules, on another bond or on a capping group may be faster. Most of that search ran on a quicker network that we taught to copy the potential, which then refined the lowest. A second search tried more of the waters on each metal, and other ways of sharing them and their protons, at the minima and saddles of the likelier paths, and a third did so again at those that then seemed to decide the barrier. DFT converged those that seemed clearly lower, and ωB97M-V chose among them. B3LYP-D4 binds each of a metal's ligands about 10 kJ/mol more weakly than ωB97M-V. That, and its liking for H₃O⁺, were then allowed for in choosing those forms, the paths and the side wells. A further search sought only a 1,2-shift, in which the oxidant's O binds one end of the bond, and the other end moves on to it as the oxidant splits. All structures are closed shells, so no path by way of radicals, or of the solid's own electrons and holes, was searched.", "structures_and_vibrations": "B3LYP-D4 in PySCF, in a C-PCM continuum of water with SMD's radii (but at least 2 Å for metals), then converged the lowest candidates, followed each saddle downhill to both its ends by relaxations in short steps, and gave the vibrations, by differences of its forces. Its basis is def2-SVP on H to F, and def2-TZVP on heavier atoms without the main groups' f functions, with diffuse functions on N, chalcogens and halogens. Every structure, vibration and energy here is from DFT or beyond. ", "energies": "Final energies are single points by PySCF, in the def2-TZVPD basis with density fitting, in SMD's continuum of water at 25 °C, with SMD18's radii for Br and I and at least 2 Å for each metal. Elements past Kr have def2's scalar-relativistic core potentials, and there is no other relativity, no spin–orbit coupling and no counterpoise correction. The second continuum is C-PCM, with 1.2 times the van der Waals radii (1.32 Å for H, and at least 2.4 Å for metals) and no surface tensions. The values in a vacuum are on the same structures. There most ions with two or more negative charges don't bind their last electrons, which only the basis holds in. CCSD(T) is a composite estimate of its basis limit in a vacuum, with ωB97M-V's solvation energy added: Hartree–Fock in quadruple zeta, MP2's correlation extrapolated from triple and quadruple zeta (both by PySCF), and Psi4's DLPNO-CCSD(T) less its local MP2 in triple zeta, with its normal cut-offs, but for a tight one on pairs and looser ones on triples. The bases are jun-cc-pV(n+d)Z for H, B to F and Al to Cl, cc-pwCVnZ for the d block, and aug-cc-pwCVnZ less its highest diffuse shell for the heavier p block, with core potentials from Cu on. The d block's outer cores and the heavier p block's d shells are correlated, and other cores are frozen. On 14 small reactions of ours, the local approximation was 0.014 eV (0.6% of their mean size) from canonical CCSD(T) on average, and at most 0.04 eV (3%), and bound every complex a little too weakly.", "charges_and_bond_orders": "Charges, Wiberg's bond orders (both in intrinsic atomic orbitals) and frontier levels are ωB97M-V's in SMD. Atoms are numbered by their lines in that point's own structure, and angles are in degrees.", "free_energies": "A free energy adds to each method's energy the zero-point and thermal terms of a rigid rotor and harmonic oscillator, with Grimme's free-rotor entropy for soft modes, at 1 mol/L. Each state is the lowest arrangement that was found for it, with no symmetry number or entropy of conformers, so values are for one bond. Changes of conformer and of hydrogen bonds, the moves of protons away from an intermediate's centre or within the reactants' and products' complexes, and a metal's uptake of water are all taken to be fast.", "barriers_and_rates": "The barrier is the largest rise in free energy along the path, from the separate reactants, their complex, or any intermediate that is reached before that rise's top. B3LYP-D4, with estimated thermal terms, judges which minima off the path are so reached. But where such a minimum seemed deep enough to raise the barrier, and its way in lay within about 30 kJ/mol of that top, ωB97M-V at 25 °C settles it for all methods. Every method's barrier is along the path that is lowest by ωB97M-V, which needn't be its own lowest. Rates are Eyring's, with no tunnelling or recrossing. The continuum is that of pure water at 25 °C at every temperature, which is a rough stand-in for a hot or concentrated bath, and its own entropy is counted in the energy. Bringing molecules together costs a gas's entropy here, so a barrier from the separate reactants probably grows too fast with temperature, by roughly 15 kJ/mol in 100 K, and these rates give no reliable activation energy."}, "known_errors": "These calculations missed their check against measurements, in every method. On 31 measured rates of molecules in water, ωB97M-V's barriers are 13 kJ/mol (17%) off on average, which is over a hundredfold in rate. It orders 49 of 53 clearly different pairs of molecules' rates rightly, but its differences are about as far off as the measured ones are large. Against 19 etch rates of Si, Ge and their compounds, each taken as one site's barrier, it's 27 kJ/mol (30%) off, and orders only 16 of 21 clear pairs rightly, so it doesn't predict selectivities. Its 22 activation energies are 30 kJ/mol (51%) too low on average. No molecule tested an oxidation, fluoride's attack on Si, or any bond of Si or Ge but Si–O, and nothing tested HfO₂, ZrO₂, a low-k film or any III–V compound but AlN. For metals, ωB97M-V's barriers are 15 kJ/mol (29%) too low on average for eight exchanges on dissolved Al and Ga. Against nine etch rates of metals' oxides they are 44 (54%) too low, and order only 8 of 14 clear pairs rightly. In our oxidations by peroxides, ωB97M-V is on average 14 kJ/mol (about 12% of the barrier) above CCSD(T) at 100 highest saddles whose O–O is over 1.7 Å, by up to 49, but on average level with it at 292 shorter ones. So a barrier with a long O–O is probably too high, and its choice between two mechanisms with unlike O–O lengths is unreliable. The products' complex is the lowest oxidised form that was found, which may lie further steps beyond the last saddle. In our own tests, three new searches in place of the one, with an earlier and less thorough way of following them up, moved 102 barriers by 4 kJ/mol (6%) on average, 13 of them by over 10, and by at most 26. Converging and vibrating the structures again in a triple-zeta basis on every atom moved 21 smaller cases' barriers by 1.2 kJ/mol (1.4%) on average, and by at most 4. The forces leave out the grid's response. Adding it, on a finer grid, moved 34 structures' free energies by 0.3 kJ/mol on average (0.4% of a typical barrier), and by at most 3.", "separate_reactants": {"about": "The zero of every level is the cluster alone at 1 mol/L, and the etchant together with its waters at 1 mol/L, each in the continuum. Its metal has taken up no more water there, so the other levels include any that it then binds.", "cluster": {"centre": "Ga2", "centre's_charge": 0.76, "centre's_neighbours": [{"atoms": "Ga2–As5", "group": "AsH₂, which leaves", "length_ang": 2.421, "bond_order": 0.99, "charge": -0.07}, {"atoms": "Ga2–O1", "group": "OH₂", "length_ang": 2.053, "bond_order": 0.36, "charge": -0.67, "hydrogen_bonds_accepted": 0, "angle_from_the_leaving_atom": 109}, {"atoms": "Ga2–Cl3", "group": "Cl", "length_ang": 2.235, "bond_order": 0.81, "charge": -0.44, "hydrogen_bonds_accepted": 0, "angle_from_the_leaving_atom": 119}, {"atoms": "Ga2–Cl4", "group": "Cl", "length_ang": 2.241, "bond_order": 0.8, "charge": -0.45, "hydrogen_bonds_accepted": 0, "angle_from_the_leaving_atom": 119}], "highest_filled_eV": -9.093, "lowest_empty_eV": 0.438}, "etchant_with_its_waters": {"molecules": "H₂O₂ + 3 H₂O", "highest_filled_eV": -10.452}}, "mechanism": "oxidation in several steps", "lowest_path_found": [{"point": "the reactants' complex", "molecules": "AsGaH₄OCl₂ + H₂O₂ + 3 H₂O", "free_energy_at_25_C_kJ_per_mol": {"ωB97M-V": 12.3, "PBE0-D3(BJ)": 3.4, "r²SCAN-D4": 4.6, "LC-ωPBE-D3(BJ)": 8.9, "ωB97M-V in C-PCM": 12.1}, "energy_without_thermal_terms_by_ωB97M-V_kJ_per_mol": -48.2, "centre": "Ga2", "centre's_charge": 0.75, "centre's_neighbours": [{"atoms": "Ga2–As5", "group": "AsH₂, which leaves", "length_ang": 2.427, "bond_order": 0.96, "charge": -0.09}, {"atoms": "Ga2–O1", "group": "OH₂", "length_ang": 1.982, "bond_order": 0.43, "charge": -0.72, "hydrogen_bonds_accepted": 0, "angle_from_the_leaving_atom": 111}, {"atoms": "Ga2–Cl3", "group": "Cl", "length_ang": 2.264, "bond_order": 0.76, "charge": -0.44, "hydrogen_bonds_accepted": 1, "angle_from_the_leaving_atom": 116}, {"atoms": "Ga2–Cl4", "group": "Cl", "length_ang": 2.24, "bond_order": 0.81, "charge": -0.44, "hydrogen_bonds_accepted": 0, "angle_from_the_leaving_atom": 120}]}, {"point": "saddle 1", "what": "Between the two ends of its descents, As5–O7 forms, O6–O7 breaks, H12 moves from O1 to O8, H17 moves from O8 to O9 and H19 moves from O9 to O6.", "unstable_mode_per_cm": "538i", "that_mode_mostly_changes": ["O6–O7", "As5–O7"], "free_energy_at_25_C_kJ_per_mol": {"ωB97M-V": 106.3, "PBE0-D3(BJ)": 76.1, "r²SCAN-D4": 43.2, "LC-ωPBE-D3(BJ)": 120.0, "ωB97M-V in C-PCM": 101.0}, "energy_without_thermal_terms_by_ωB97M-V_kJ_per_mol": 52.3, "centre": "Ga2", "centre's_charge": 0.78, "centre's_neighbours": [{"atoms": "Ga2–As5", "group": "AsH₂(O), which leaves", "length_ang": 2.431, "bond_order": 0.9, "charge": 0.07}, {"atoms": "Ga2–O1", "group": "OH₂", "length_ang": 1.964, "bond_order": 0.44, "charge": -0.73, "hydrogen_bonds_accepted": 0, "angle_from_the_leaving_atom": 106}, {"atoms": "Ga2–Cl3", "group": "Cl", "length_ang": 2.235, "bond_order": 0.8, "charge": -0.44, "hydrogen_bonds_accepted": 0, "angle_from_the_leaving_atom": 119}, {"atoms": "Ga2–Cl4", "group": "Cl", "length_ang": 2.23, "bond_order": 0.81, "charge": -0.44, "hydrogen_bonds_accepted": 0, "angle_from_the_leaving_atom": 116}], "other_changing_bonds": [{"atoms": "As5–O7", "length_ang": 2.393, "bond_order": 0.28}, {"atoms": "O6–O7", "length_ang": 1.725, "bond_order": 0.73}]}, {"point": "intermediate 1", "what": "an intermediate with the bond whole, and no new group other than water on the metal, after the oxidant has split", "molecules": "AsGaH₆O₃Cl₂ + 3 H₂O", "free_energy_at_25_C_kJ_per_mol": {"ωB97M-V": -276.4, "PBE0-D3(BJ)": -272.7, "r²SCAN-D4": -282.4, "LC-ωPBE-D3(BJ)": -284.6, "ωB97M-V in C-PCM": -272.1}, "energy_without_thermal_terms_by_ωB97M-V_kJ_per_mol": -340.1, "centre": "Ga2", "centre's_charge": 0.9, "centre's_neighbours": [{"atoms": "Ga2–As5", "group": "AsH₂(O), which leaves", "length_ang": 2.736, "bond_order": 0.47, "charge": 0.76}, {"atoms": "Ga2–O1", "group": "OH", "length_ang": 1.86, "bond_order": 0.63, "charge": -0.87, "hydrogen_bonds_accepted": 1, "angle_from_the_leaving_atom": 85}, {"atoms": "Ga2–Cl3", "group": "Cl", "length_ang": 2.26, "bond_order": 0.74, "charge": -0.44, "hydrogen_bonds_accepted": 1, "angle_from_the_leaving_atom": 89}, {"atoms": "Ga2–Cl4", "group": "Cl", "length_ang": 2.236, "bond_order": 0.79, "charge": -0.43, "hydrogen_bonds_accepted": 0, "angle_from_the_leaving_atom": 91}, {"atoms": "Ga2–O8", "group": "OH₂", "length_ang": 2.07, "bond_order": 0.36, "charge": -0.7, "hydrogen_bonds_accepted": 0, "angle_from_the_leaving_atom": 174}]}, {"point": "saddle 2", "what": "Between the two ends of its descents, Ga2–As5 breaks.", "unstable_mode_per_cm": "48i", "that_mode_mostly_changes": ["Ga2–As5"], "free_energy_at_25_C_kJ_per_mol": {"ωB97M-V": -277.3, "PBE0-D3(BJ)": -270.0, "r²SCAN-D4": -279.9, "LC-ωPBE-D3(BJ)": -282.7, "ωB97M-V in C-PCM": -275.2}, "energy_without_thermal_terms_by_ωB97M-V_kJ_per_mol": -340.0, "note": "By ωB97M-V, with the thermal terms, it lies under a neighbouring minimum, and so is no barrier from that side.", "centre": "Ga2", "centre's_charge": 0.96, "centre's_neighbours": [{"atoms": "Ga2–As5", "group": "AsH₂(O), which leaves", "length_ang": 3.049, "bond_order": 0.28, "charge": 0.68}, {"atoms": "Ga2–O1", "group": "OH", "length_ang": 1.848, "bond_order": 0.64, "charge": -0.87, "hydrogen_bonds_accepted": 1, "angle_from_the_leaving_atom": 79}, {"atoms": "Ga2–Cl3", "group": "Cl", "length_ang": 2.223, "bond_order": 0.79, "charge": -0.42, "hydrogen_bonds_accepted": 0, "angle_from_the_leaving_atom": 83}, {"atoms": "Ga2–Cl4", "group": "Cl", "length_ang": 2.214, "bond_order": 0.82, "charge": -0.42, "hydrogen_bonds_accepted": 0, "angle_from_the_leaving_atom": 88}, {"atoms": "Ga2–O8", "group": "OH₂", "length_ang": 2.016, "bond_order": 0.39, "charge": -0.7, "hydrogen_bonds_accepted": 0, "angle_from_the_leaving_atom": 173}]}, {"point": "the products' complex", "molecules": "AsGaH₄O₂Cl₂ + 4 H₂O", "free_energy_at_25_C_kJ_per_mol": {"ωB97M-V": -313.1, "PBE0-D3(BJ)": -307.8, "r²SCAN-D4": -319.7, "LC-ωPBE-D3(BJ)": -318.6, "ωB97M-V in C-PCM": -310.2}, "energy_without_thermal_terms_by_ωB97M-V_kJ_per_mol": -371.5, "centre": "Ga2", "centre's_charge": 1.04, "centre's_neighbours": [{"atoms": "Ga2–As5", "group": "AsH₂(O), which leaves", "length_ang": 3.231, "bond_order": 0.05, "charge": 0.58}, {"atoms": "Ga2–Cl3", "group": "Cl", "length_ang": 2.204, "bond_order": 0.84, "charge": -0.42, "hydrogen_bonds_accepted": 0}, {"atoms": "Ga2–Cl4", "group": "Cl", "length_ang": 2.205, "bond_order": 0.84, "charge": -0.42, "hydrogen_bonds_accepted": 0}, {"atoms": "Ga2–O6", "group": "OH₂", "length_ang": 1.92, "bond_order": 0.49, "charge": -0.72, "hydrogen_bonds_accepted": 0}, {"atoms": "Ga2–O7", "group": "O(As)", "length_ang": 1.842, "bond_order": 0.62, "charge": -0.89, "hydrogen_bonds_accepted": 2}]}], "barrier": {"at_25_C_kJ_per_mol": {"ωB97M-V": 106.3, "PBE0-D3(BJ)": 76.1, "r²SCAN-D4": 43.2, "LC-ωPBE-D3(BJ)": 120.0, "ωB97M-V in C-PCM": 101.0}, "range_over_the_methods_kJ_per_mol": 76.8, "that_range_as_percent_of_ωB97M-V's_barrier": 72, "by_ωB97M-V_it_runs": "from the separate reactants to saddle 1", "its_parts_by_ωB97M-V_kJ_per_mol": {"energy_in_a_vacuum": -24.3, "the_continuum": 76.6, "zero_point_energy": -0.8, "thermal_enthalpy": -0.6, "minus_T_times_entropy": 55.4}, "the_same_rise_by_the_structures'_B3LYP-D4_kJ_per_mol": 65.3}, "rates": [{"celsius": 25, "barrier_by_ωB97M-V_kJ_per_mol": 106.3, "log10_of_the_rate_per_second_with_1_mol_per_L_of_etchant": {"ωB97M-V": -5.8, "PBE0-D3(BJ)": -0.5, "r²SCAN-D4": 5.2, "LC-ωPBE-D3(BJ)": -8.2, "ωB97M-V in C-PCM": -4.9}}, {"celsius": 80, "barrier_by_ωB97M-V_kJ_per_mol": 117.1, "log10_of_the_rate_per_second_with_1_mol_per_L_of_etchant": {"ωB97M-V": -4.5, "PBE0-D3(BJ)": 0.0, "r²SCAN-D4": 4.9, "LC-ωPBE-D3(BJ)": -6.5, "ωB97M-V in C-PCM": -3.7}}], "another_path": {"mechanism": "oxidation in several steps", "points": ["the reactants' complex", {"point": "saddle 3", "what": "Between the two ends of its descents, As5–O7 forms, O6–O7 breaks and H16 moves from O7 to O6.", "unstable_mode_per_cm": "542i", "that_mode_mostly_changes": ["O6–O7", "As5–O7"], "free_energy_at_25_C_kJ_per_mol": {"ωB97M-V": 109.3, "PBE0-D3(BJ)": 78.1, "r²SCAN-D4": 43.9, "LC-ωPBE-D3(BJ)": 122.8, "ωB97M-V in C-PCM": 108.8}, "energy_without_thermal_terms_by_ωB97M-V_kJ_per_mol": 57.3, "centre": "Ga2", "centre's_charge": 0.78, "centre's_neighbours": [{"atoms": "Ga2–As5", "group": "AsH₂(O), which leaves", "length_ang": 2.431, "bond_order": 0.89, "charge": 0.07}, {"atoms": "Ga2–O1", "group": "OH₂", "length_ang": 1.965, "bond_order": 0.44, "charge": -0.73, "hydrogen_bonds_accepted": 0, "angle_from_the_leaving_atom": 106}, {"atoms": "Ga2–Cl3", "group": "Cl", "length_ang": 2.23, "bond_order": 0.81, "charge": -0.43, "hydrogen_bonds_accepted": 0, "angle_from_the_leaving_atom": 119}, {"atoms": "Ga2–Cl4", "group": "Cl", "length_ang": 2.23, "bond_order": 0.81, "charge": -0.44, "hydrogen_bonds_accepted": 0, "angle_from_the_leaving_atom": 116}], "other_changing_bonds": [{"atoms": "As5–O7", "length_ang": 2.422, "bond_order": 0.29}, {"atoms": "O6–O7", "length_ang": 1.737, "bond_order": 0.72}, {"atoms": "O6–H16", "length_ang": 2.063, "bond_order": 0}], "other_imaginary_modes_counted_as_real_per_cm": ["19i"]}, {"point": "intermediate 2", "what": "an intermediate with the bond whole, and no new group other than water on the metal, after the oxidant has split", "molecules": "AsGaH₄O₂Cl₂ + 4 H₂O", "free_energy_at_25_C_kJ_per_mol": {"ωB97M-V": -239.3, "PBE0-D3(BJ)": -254.8, "r²SCAN-D4": -258.5, "LC-ωPBE-D3(BJ)": -263.0, "ωB97M-V in C-PCM": -223.1}, "energy_without_thermal_terms_by_ωB97M-V_kJ_per_mol": -300.8, "centre": "Ga2", "centre's_charge": 0.81, "centre's_neighbours": [{"atoms": "Ga2–As5", "group": "AsH₂(O), which leaves", "length_ang": 2.459, "bond_order": 0.76, "charge": 0.91}, {"atoms": "Ga2–O1", "group": "OH₂", "length_ang": 1.927, "bond_order": 0.48, "charge": -0.73, "hydrogen_bonds_accepted": 0, "angle_from_the_leaving_atom": 108}, {"atoms": "Ga2–Cl3", "group": "Cl", "length_ang": 2.21, "bond_order": 0.84, "charge": -0.41, "hydrogen_bonds_accepted": 0, "angle_from_the_leaving_atom": 114}, {"atoms": "Ga2–Cl4", "group": "Cl", "length_ang": 2.217, "bond_order": 0.83, "charge": -0.42, "hydrogen_bonds_accepted": 0, "angle_from_the_leaving_atom": 113}]}, {"point": "saddle 4", "what": "Between the two ends of its descents, H18 moves from O6 to O8 and H19 moves from O8 to O9.", "unstable_mode_per_cm": "735i", "that_mode_mostly_changes": ["O6–H18", "O8–H18"], "free_energy_at_25_C_kJ_per_mol": {"ωB97M-V": -235.7, "PBE0-D3(BJ)": -255.0, "r²SCAN-D4": -262.1, "LC-ωPBE-D3(BJ)": -261.4, "ωB97M-V in C-PCM": -221.0}, "energy_without_thermal_terms_by_ωB97M-V_kJ_per_mol": -286.4, "centre": "Ga2", "centre's_charge": 0.83, "centre's_neighbours": [{"atoms": "Ga2–As5", "group": "AsH₂(O), which leaves", "length_ang": 2.477, "bond_order": 0.72, "charge": 0.88}, {"atoms": "Ga2–O1", "group": "OH", "length_ang": 1.861, "bond_order": 0.62, "charge": -0.87, "hydrogen_bonds_accepted": 1, "angle_from_the_leaving_atom": 112}, {"atoms": "Ga2–Cl3", "group": "Cl", "length_ang": 2.234, "bond_order": 0.8, "charge": -0.44, "hydrogen_bonds_accepted": 0, "angle_from_the_leaving_atom": 108}, {"atoms": "Ga2–Cl4", "group": "Cl", "length_ang": 2.222, "bond_order": 0.81, "charge": -0.43, "hydrogen_bonds_accepted": 0, "angle_from_the_leaving_atom": 111}], "other_changing_bonds": [{"atoms": "O6–H18", "length_ang": 1.221, "bond_order": 0.41}, {"atoms": "O8–H18", "length_ang": 1.197, "bond_order": 0.43}, {"atoms": "O8–H19", "length_ang": 1.072, "bond_order": 0.58}, {"atoms": "O9–H19", "length_ang": 1.408, "bond_order": 0.27}], "other_imaginary_modes_counted_as_real_per_cm": ["7i"]}, "intermediate 1", "saddle 2", "the products' complex"], "barrier_at_25_C_kJ_per_mol": {"ωB97M-V": 109.3, "PBE0-D3(BJ)": 78.1, "r²SCAN-D4": 43.9, "LC-ωPBE-D3(BJ)": 122.8, "ωB97M-V in C-PCM": 108.8}}, "net_reaction": {"about": "That bond's reaction with the neutral reagent, between separate molecules in the continuum with no explicit water, each at 1 mol/L but for water, which is pure. The form of [OH2]->[Ga]([Cl])([Cl])[O][AsH2] that is used has OH(As)(Ga) and OH(Ga) in place of the named form's O(As)(Ga) and OH₂(Ga), since none was found that is clearly lower by ωB97M-V. The path's own products may differ from these, as by taking up water. Against eight measured equilibria, ωB97M-V's net reactions are 28 kJ/mol (109%) too favourable for the four in which HF replaces a borate's OH, and 6 (47%) off on average for the rest.", "smiles": "OO + [OH2]->[Ga]([Cl])([Cl])[AsH2] >> O + [OH2]->[Ga]([Cl])([Cl])[O][AsH2]", "free_energy_at_25_C_kJ_per_mol": {"ωB97M-V": -313.2, "PBE0-D3(BJ)": -294.5, "r²SCAN-D4": -302.0, "LC-ωPBE-D3(BJ)": -313.8, "CCSD(T)": -319.6, "ωB97M-V in C-PCM": -297.3}, "energy_without_thermal_terms_by_ωB97M-V_kJ_per_mol": -322.6}, "other_saddles_or_held_points": {"about": "These are the structures' own B3LYP-D4 energies, with no thermal terms, above the reactants' complex. None is on the paths above.", "list": [{"between": ["the reactants' complex", "the products' complex"], "is_a_saddle": true, "energy_kJ_per_mol": 88.4, "changing_bonds_ang": ["Ga–As 2.57", "Ga–O 2.01", "As–O 2.77", "O–O 1.77"]}, {"between": ["the products' complex", "an intermediate with the bond whole, and a new group other than water on the metal"], "is_a_saddle": true, "energy_kJ_per_mol": 90.9, "changing_bonds_ang": ["Ga–As 2.48", "Ga–O 3.10", "As–O 2.87", "O–O 1.78"]}, {"between": ["the reactants' complex", "the products' complex"], "is_a_saddle": true, "energy_kJ_per_mol": 119.0, "changing_bonds_ang": ["Ga–As 2.53", "Ga–O 1.97", "As–O 2.85", "O–O 1.66", "O–H 1.07", "O–H 1.42"]}]}, "starts_in_the_search": 12888, "doubts": ["Some of these results are doubtful; see the notes after them."], "series": ["GaCl₂(H₂O) bound to an element of group V, in which what changes is the group that leaves", "GaCl₂(H₂O)–AsH₂ with each etchant"], "structures_ang": {"the separate cluster": ["O -0.804 1.261 0.125", "Ga 0.120 -0.333 -0.781", "Cl -1.582 -0.985 -2.074", "Cl 1.599 0.726 -2.089", "As 0.951 -1.825 0.935", "H -1.007 2.040 -0.424", "H -0.329 1.594 0.908", "H -0.405 -1.832 1.637", "H 1.458 -0.647 1.764"], "the reactants' complex": ["O -0.667 -1.360 0.899", "Ga -1.089 0.402 1.701", "Cl 0.416 0.417 3.392", "Cl -3.085 -0.077 2.600", "As -0.889 2.179 0.059", "O 1.865 -1.361 0.067", "O 2.082 -1.341 -1.355", "O -2.041 -1.753 -1.292", "O -0.126 -0.130 -2.404", "O 2.599 1.025 0.991", "H 0.273 -1.400 0.553", "H -1.257 -1.554 0.099", "H -0.208 3.137 1.026", "H -2.282 2.732 0.332", "H 2.210 -0.472 0.376", "H 1.266 -0.899 -1.713", "H -2.911 -1.323 -1.276", "H -1.469 -1.164 -1.840", "H -0.038 0.078 -3.348", "H -0.258 0.731 -1.958", "H 3.525 1.094 1.270", "H 2.085 1.040 1.820"], "saddle 1": ["O -1.661 -0.300 -1.298", "Ga -2.609 0.757 0.059", "Cl -4.470 -0.450 0.339", "Cl -3.104 2.621 -1.061", "As -1.082 0.997 1.934", "O 2.939 0.498 1.225", "O 1.278 0.785 1.593", "O 0.500 0.850 -2.198", "O 2.062 -0.947 -0.842", "O -0.275 -2.211 -0.170", "H -1.210 -1.098 -0.864", "H -0.884 0.201 -1.717", "H -1.309 -0.354 2.582", "H -1.914 1.810 2.915", "H 3.143 -0.022 2.022", "H 1.313 1.727 1.340", "H 1.153 0.222 -1.796", "H 0.638 0.791 -3.155", "H 2.477 -0.467 -0.071", "H 2.778 -1.434 -1.277", "H -0.385 -2.147 0.792", "H 0.621 -1.830 -0.353"], "intermediate 1": ["O 1.050 0.168 -0.969", "Ga -0.108 1.505 -0.395", "Cl -1.747 1.173 1.125", "Cl -0.116 3.528 -1.347", "As -1.787 0.521 -2.320", "O -0.191 -1.638 2.105", "O -2.261 -1.207 -2.061", "O 1.268 2.073 1.042", "O 1.945 0.016 2.496", "O -0.133 -2.175 -0.605", "H 1.899 0.202 -0.500", "H 0.399 -1.345 -0.783", "H -3.178 1.086 -2.485", "H -1.385 0.488 -3.782", "H -0.155 -1.961 1.173", "H -1.535 -1.642 -1.547", "H 1.553 1.301 1.636", "H 1.001 2.799 1.629", "H 2.751 -0.401 2.156", "H 1.221 -0.650 2.353", "H 0.369 -2.908 -0.993", "H -0.859 -0.932 2.072"], "saddle 2": ["O 1.018 0.203 -1.051", "Ga 0.004 1.587 -0.365", "Cl -1.710 1.199 0.996", "Cl -0.069 3.523 -1.436", "As -1.896 0.491 -2.483", "O 0.094 -1.795 2.126", "O -2.348 -1.251 -2.155", "O 1.368 2.105 1.026", "O 2.130 -0.011 2.278", "O -0.213 -2.103 -0.588", "H 1.901 0.190 -0.647", "H 0.316 -1.282 -0.806", "H -3.324 1.001 -2.607", "H -1.667 0.379 -3.987", "H -0.046 -1.974 1.163", "H -1.633 -1.630 -1.590", "H 1.678 1.305 1.583", "H 1.105 2.806 1.646", "H 2.344 0.106 3.216", "H 1.385 -0.671 2.253", "H 0.273 -2.844 -0.981", "H -0.712 -1.334 2.407"], "the products' complex": ["O 1.528 2.113 1.362", "Ga 0.112 -1.331 1.339", "Cl 1.914 -1.883 2.482", "Cl -1.624 -2.599 1.829", "As 0.875 -2.692 -1.491", "O -0.358 0.439 1.915", "O 0.427 -1.211 -0.472", "O 2.046 0.892 -0.984", "O -2.465 1.271 0.672", "O -1.561 0.214 -1.636", "H 1.203 3.017 1.229", "H 1.764 1.775 0.455", "H 2.209 -2.127 -1.984", "H 0.142 -2.202 -2.740", "H 0.368 1.137 1.735", "H -1.214 0.786 1.479", "H 1.446 0.113 -0.839", "H 1.692 1.340 -1.766", "H -2.256 0.885 -0.221", "H -3.268 0.818 0.971", "H -0.837 -0.342 -1.246", "H -2.144 -0.412 -2.091"], "saddle 3": ["O -1.529 -0.812 -1.168", "Ga -2.655 -0.132 0.292", "Cl -3.892 1.406 -0.746", "Cl -3.915 -1.907 0.774", "As -1.117 0.584 2.033", "O 2.857 -0.028 0.991", "O 1.195 0.131 1.472", "O -0.212 1.136 -2.261", "O 2.351 1.109 -1.414", "O 0.311 -2.171 0.108", "H -1.021 -0.053 -1.621", "H -0.815 -1.404 -0.767", "H -1.940 0.386 3.296", "H -1.261 2.089 1.942", "H 2.897 -0.997 0.909", "H 1.382 0.070 2.429", "H 0.726 1.126 -1.929", "H -0.584 1.978 -1.956", "H 2.946 0.712 -2.068", "H 2.563 0.654 -0.555", "H 1.073 -2.448 -0.424", "H 0.639 -1.429 0.664"], "intermediate 2": ["O 1.631 -0.486 -0.819", "Ga 1.756 1.198 0.107", "Cl 1.757 2.732 -1.485", "Cl 3.715 1.113 1.140", "As -0.134 1.358 1.673", "O -0.243 -0.556 -2.577", "O 1.048 -2.412 0.792", "O -1.973 1.187 -1.521", "O -1.610 0.743 1.045", "O -1.573 -1.892 0.927", "H -0.902 0.120 -2.248", "H 1.442 -1.265 -0.182", "H 0.167 0.620 2.952", "H -0.371 2.774 2.130", "H 0.048 -0.239 -3.446", "H 1.446 -2.259 1.662", "H -1.705 2.100 -1.702", "H 0.907 -0.518 -1.544", "H -1.828 1.061 -0.531", "H -2.033 -2.223 1.712", "H -1.611 -0.888 0.997", "H 0.067 -2.267 0.918"], "saddle 4": ["O 1.349 -2.075 -0.783", "Ga 2.455 -0.592 -0.983", "Cl 4.555 -1.131 -0.441", "Cl 2.340 -0.043 -3.133", "As 1.752 1.293 0.460", "O -1.179 -1.448 -1.071", "O -2.273 -1.275 1.345", "O -1.066 0.874 -1.731", "O 0.180 1.938 0.129", "O -1.547 1.241 2.032", "H -0.215 -1.729 -0.954", "H 1.467 -2.495 0.083", "H 1.756 0.913 1.919", "H 2.714 2.452 0.416", "H -1.582 -1.446 -0.153", "H -1.881 -1.871 2.001", "H -1.956 1.261 -1.732", "H -1.149 -0.279 -1.422", "H -0.514 1.351 -0.945", "H -0.905 1.544 1.326", "H -2.281 1.873 1.999", "H -2.022 -0.358 1.639"]}, "notes_on_the_results": {"doubts": ["The structures' own method gives a barrier 41 kJ/mol lower, so ωB97M-V's own saddle may lie elsewhere."]}, "run_times": ["search by a learned potential (OrbMol-v2) plus a model of solvation, 7 runs (10 to 22 atoms): 37 to 1,012 s each on 16 vCPUs (AMD EPYC, Intel Xeon).", "convergence of saddles, with the descents to their ends, by B3LYP-D4 in C-PCM water, in PySCF, 8 runs (22 atoms): 457 to 3,003 s each on 8 vCPUs (AMD EPYC, Intel Xeon).", "relaxation of the lowest candidates by B3LYP-D4 in C-PCM water, in PySCF, 6 runs (22 atoms): 129 to 593 s each on 8 vCPUs (AMD EPYC).", "search by a learned potential (OrbMol-v2) plus a model of solvation, 2 runs (22 atoms): 309 to 631 s each on 32 vCPUs (AMD EPYC).", "vibrations by B3LYP-D4 in C-PCM water, in PySCF, 12 runs (10 to 22 atoms): 129 to 981 s each on 16 vCPUs (AMD EPYC, Intel Xeon).", "def2-TZVPD single points in PySCF, in four functionals in SMD water, and in ωB97M-V also in C-PCM and a vacuum, 19 runs (3 to 22 atoms): 18 to 1,457 s each on 4 vCPUs (AMD EPYC, Intel Xeon).", "search by a learned potential (OrbMol-v2) plus a model of solvation, 4 runs (3 to 10 atoms): 10 to 259 s each on 4 vCPUs (AMD EPYC).", "relaxation of the lowest candidates by B3LYP-D4 in C-PCM water, in PySCF, 6 runs (3 to 13 atoms): 17 to 263 s each on 4 vCPUs (AMD EPYC).", "vibrations by B3LYP-D4 in C-PCM water, in PySCF, 4 runs (3 to 13 atoms): 7 to 250 s each on 4 vCPUs (AMD EPYC, Intel Xeon)."]}